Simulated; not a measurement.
{"formula": "Rb2Li2PuSe4", "space_group": "C2/m", "property": "effective masses", "method": {"name": "r²SCAN+rVV10 without spin–orbit coupling or phonons, as the bare bands' conductivity masses, averaged over each edge's carriers at 300 K", "program": "The DFT code and BoltzTraP2 26.3.1", "known_error": "We have no test on magnets or on bands as narrow as its electrons', whose masses depend strongly on the functional, and whose real carriers often hop as small polarons."}, "notes": ["A carrier's mass is the harmonic mean over directions.", "The distance to the next band is the least at one k-point, among the states within 0.1 eV of the edge.", "The moments are held in their order, which a real crystal may have lost at 300 K. Another order, even of nearly the same energy, can halve or double a heavy mass.", "Values are capped at 50 mₑ. A heavier mass is only rough, and the interpolation's noise can make it far too light.", "In reality an actinide's 5f bands are much changed by spin–orbit coupling and by correlation, which are left out, so the figures for any edge that is made of them are only a rough guide.", "The remaining notes are on the crystal's structure and ground state.", "A partly filled 5f shell has several states in r²SCAN, and a calculation can end in one that is up to 0.1 eV per atom above the lowest, with another gap and another ranking of the magnetic orders.", "r²SCAN puts the filled 5f levels of plutonium too high and the empty ones too low, so the real gap may be much wider than r²SCAN's.", "With spin–orbit coupling a gap in r²SCAN+rVV10 is usually too narrow, so it needn't be nearer the real one than the gap without.", "r²SCAN+rVV10 can choose the wrong magnetic order, or give one to a crystal that really has none."], "caution": "Some of these results are doubtful; see the notes after them.", "values": {"electron_mass_mₑ": 6.6, "electron_masses_by_direction_mₑ": {"along b": 2.2, "along a": "over 50", "normal to the ab plane": "over 50"}, "electron_density_of_states_mass_mₑ": 8.5, "effective_density_of_conduction_states_at_300_K_per_cm3": 6.2e+20, "distance_to_the_next_conduction_band_of_its_spin_eV": 0.02, "hole_mass_mₑ": 1.7, "hole_masses_by_direction_mₑ": {"along b": 0.84, "along a": 1.6, "normal to the ab plane": "over 50"}, "hole_density_of_states_mass_mₑ": 2.2, "effective_density_of_valence_states_at_300_K_per_cm3": 8.1e+19, "distance_to_the_next_valence_band_of_its_spin_eV": 0.12}, "structure": {"cell": {"a": 15.385, "b": 4.262, "c": 7.874, "beta": 109.5}, "sites": [["Rb", "4i", 0.1379, 0, 0.5624], ["Li", "4i", 0.3175, 0, 0.0089], ["Pu", "2a", 0, 0, 0], ["Se", "4i", 0.1937, 0, 0.1678], ["Se", "4i", 0.4833, 0, 0.229]], "relaxed_in": "r²SCAN+rVV10", "starting_structure": "a calculated one from the Alexandria database"}, "ground_state": {"method": "r²SCAN+rVV10", "program": "dft", "energy_above_hull_meV_per_atom": 0, "magnetic_order": "antiferromagnetic", "kind_of_order_is_decided_in_this_method": false}, "notes_on_the_results": {"notes": ["Electrons: 2.23 mₑ along b, 210 along a and over 1500 normal to the ab plane, with a harmonic mean of 6.62. Their density-of-states mass, with all bands and valleys, is 8.52 mₑ. At the edge's own wavevector, the next band of its spin lies 0.12 eV higher. Among the states within 0.1 eV of the edge, that vertical distance falls to about 0.02 eV.", "Holes: 0.84 mₑ along b, 1.62 along a and 280 normal to the ab plane, with a harmonic mean of 1.66. Their density-of-states mass, with all bands and valleys, is 2.19 mₑ. At the edge's own wavevector, the next band of its spin lies 0.26 eV lower. Among the states within 0.1 eV of the edge, that vertical distance falls to about 0.12 eV.", "The gap of these bands, 0.54 eV, is well under HSE06's, 1.41, so their edges may be other states than the real ones, or have other shapes.", "The magnetic cell is twice as large as the crystal's primitive cell. That folds the bands, so the next band can be the same one, brought from another wavevector.", "A check of the slopes at some points suggests that the interpolation makes the electrons about 11% too light.", "The remaining notes are on the crystal's structure and ground state.", "The ground state's moments on plutonium are the spins alone, without the orbital moments that spin–orbit coupling brings. The real moments on plutonium, and their order, may be quite different, or they may vanish.", "The magnetic order is undecided, since the lowest states are too close to rank with confidence.", "The magnetic order is in doubt, since the runs that ranked the orders may have filled the orbitals differently."]}, "run_times": {"this_property": ["r²SCAN+rVV10 single point with band energies, 6 runs (18 atoms, 108 k-points, spin-polarised): from 2.0 min (bands at 2 k-points) to 4.2 min (bands at 320 k-points) on 16 vCPUs (AMD EPYC), summing to 19 min.", "BoltzTraP2, band interpolation and Boltzmann transport (18 atoms, 16 bands, 472 irreducible k-points): 6 s on 4 vCPUs (Intel Xeon).", "Together these used 5.2 vCPU-hours."]}}